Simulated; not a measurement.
{"material": "amorphous Zr₆₃Zn₃₇ oxide", "family": "optical oxide films and glasses", "design": {"base": "Zr", "second": "Zn", "second_percent": 37, "third": null, "third_percent": 0, "fourth": null, "fourth_percent": 0}, "nominal_atomic_percent": {"O": 61.98, "Zn": 14.07, "Zr": 23.95}, "method": "One cell of this glass, which learned potentials quenched from the melt and DFT then relaxed. One cell's values scatter about the glass's. Springs kept the hot anions from pairing. So fast a quench leaves more disorder than a real glass has, and the composition may really crystallise or unmix. VASP then calculated the cells in r²SCAN+rVV10 at one k-point, without spin. A cell counts as relaxed if no force is over 0.15 eV/Å. A learned potential proposes how the ions follow a strain or a field, and directions in which it slides are pinned. That can leave one cell's modulus a fifth too high. The moduli are Voigt's averages, an upper bound. Neighbours are counted within 1.32 times the cation's usual distance to its three nearest anions, and their means are over the cations. The mean bond length averages each kind of bond's median. The formation energy is from the elements' crystals and molecules, whose runs had their own cutoff and k-meshes, with no correction. The electrons' responses are plain r²SCAN's. The spectrum is of independent electrons on a finer mesh, with the empty bands raised by HSE06's shift. Tauc's line is fitted where α is 30,000 to 200,000 per cm, and no gap is given where it ends well below the cells' lowest transitions. The index is at 633 nm, from ε∞ in a finite field, with that spectrum's dispersion.", "check_against_measurements": {"summary": "Against measurements on dense films and bulk glasses of oxides and oxynitrides, this method's mean error, and its root-mean-square error in a change, were: density 1% low and 5% (45 cases); Young's modulus 18% low and 21% (29 cases); index 1% high and 3% (34 cases); dielectric constant κ 3% low and 37% (76 cases); Tauc gap 13% low and 23% (31 cases, and 1 with no value). Over amorphous materials of all sorts, they were 1% high and 2% for 50 bond lengths, and 1% high and 13% for 53 coordination numbers. No formation energy or thermal conductivity was compared.", "properties": {"density": {"bar": "met", "least_change_taken_as_resolved": "12%"}, "Young's modulus": {"bar": "missed, with an error in a change of 21% (23% among films), against a bar of 11% and 64% for predicting no change", "least_change_taken_as_resolved": "26%"}, "refractive index": {"bar": "missed, with an error in a change of 4.1% among films, against a bar of 3.5% and 19% for predicting no change", "least_change_taken_as_resolved": "7%"}, "dielectric constant κ": {"bar": "missed, with an error in a change of 37% (45% among films), against a bar of 15% and 90% for predicting no change", "least_change_taken_as_resolved": "57%"}, "Tauc gap": {"bar": "missed, with an error in a change of 23%, against a bar of 9% and 39% for predicting no change", "least_change_taken_as_resolved": "26%"}, "mean bond length": {"bar": "missed, with an error in a change of 2.7% among films, against a bar of 2% and 22% for predicting no change", "least_change_taken_as_resolved": "4%"}, "mean coordination number": {"bar": "missed, with an error in a change of 13% (15% among films), against a bar of 10% and 69% for predicting no change", "least_change_taken_as_resolved": "17%"}}}, "known_limit": "In the comparison with measurements, five of nine films with much La or Zr had a calculated κ of 1.6 to 1.8 times the measured one, though two of LaLuO₃ had a third too little. So a rise in κ that comes from adding either may not be real.", "atoms_in_the_cell": {"O": 62, "Zn": 14, "Zr": 24}, "density_g_per_cm3": 5.589, "youngs_modulus_gpa": 125.479, "mean_coordination": 5.711, "mean_bond_length_angstrom": 2.099, "formation_energy_ev_per_atom": -3.051, "static_dielectric_constant": 20.372, "refractive_index": 2.146, "tauc_gap_ev": 4.696, "bulk_modulus_gpa": 103.755, "shear_modulus_gpa": 48.319, "electronic_dielectric_constant": 4.448, "hse06_gap_between_levels_at_gamma_ev": 4.698, "failures": [], "structure_from_the_learned_potential": {"cubic_cell_side_angstrom": 10.681, "positions_angstrom": {"O": [[9.453, 1.065, 6.778], [7.432, 3.127, 6.606], [0.828, 0.765, 3.731], [4.018, 4.747, 8.467], [5.129, 9.7, 10.321], [8.921, 5.927, 8.331], [1.403, 5.308, 8.745], [4.307, 6.342, 5.097], [4.927, 7.975, 2.952], [4.91, 4.549, 3.137], [1.071, 6.226, 0.468], [9.554, 6.591, 5.588], [1.107, 2.372, 6.726], [3.565, 2.107, 4.553], [7.342, 8.013, 10.652], [2.114, 4.854, 6.031], [6.125, 7.638, 8.186], [9.991, 4.181, 5.777], [5.883, 1.101, 6.975], [2.392, 5.684, 3.39], [1.733, 7.558, 5.295], [1.665, 2.487, 9.237], [2.186, 10.305, 5.774], [10.459, 6.064, 2.88], [10.032, 1.09, 10.228], [6.566, 6.018, 1.838], [8.898, 5.918, 0.302], [4.815, 9.728, 5.142], [5.241, 6.304, 10.36], [7.367, 7.856, 3.68], [3.499, 10.151, 7.922], [6.737, 6.521, 5.931], [3.491, 7.365, 7.921], [7.725, 5.021, 4.132], [4.122, 0.306, 2.218], [6.515, 0.991, 4.076], [8.325, 9.653, 8.768], [2.143, 0.176, 0.132], [8.458, 3.565, 1.937], [10.68, 8.907, 6.321], [1.817, 8.654, 2.729], [10.679, 3.764, 0.613], [6.624, 9.855, 1.689], [3.31, 4.927, 0.665], [6.899, 4.109, 10.401], [3.675, 2.242, 7.371], [1.026, 3.73, 3.827], [8.65, 0.937, 1.605], [0.782, 10.473, 8.319], [2.321, 2.719, 1.71], [4.73, 2.048, 9.695], [3.452, 7.941, 0.496], [5.832, 2.521, 1.69], [9.804, 9.246, 3.658], [7.604, 9.717, 5.698], [7.256, 1.097, 10.255], [4.903, 4.129, 6.11], [8.967, 1.796, 4.32], [1.428, 8.044, 9.179], [9.486, 3.353, 9.039], [6.535, 5.015, 7.968], [10.067, 9.087, 0.71]], "Zn": [[7.64, 2.115, 2.88], [7.195, 8.897, 7.358], [8.815, 8.224, 4.986], [3.155, 7.465, 3.783], [2.491, 1.283, 2.931], [4.697, 8.861, 8.691], [1.128, 1.908, 0.399], [2.908, 9.598, 1.385], [3.07, 0.977, 9.185], [0.758, 9.634, 10.135], [0.345, 7.678, 1.675], [9.697, 9.847, 7.548], [4.971, 1.887, 3.281], [9.797, 0.285, 2.869]], "Zr": [[1.872, 8.768, 7.36], [0.555, 5.716, 4.876], [5.414, 0.859, 0.439], [4.987, 6.132, 7.069], [6.07, 6.244, 3.976], [2.861, 6.473, 9.89], [5.518, 8.041, 0.921], [7.264, 6.13, 9.638], [10.623, 1.704, 8.337], [3.497, 4.284, 4.605], [8.574, 5.455, 2.321], [1.555, 4.596, 1.81], [5.563, 3.057, 7.815], [5.301, 4.504, 1.027], [0.937, 9.365, 4.483], [8.217, 5.134, 6.433], [8.28, 9.888, 0.138], [10.347, 5.176, 9.745], [7.634, 1.241, 5.886], [8.609, 2.569, 0.121], [6.234, 9.549, 3.768], [3.945, 0.548, 6.135], [2.361, 3.786, 7.761], [0.073, 2.444, 5.019]]}}, "structure_relaxed_by_dft": {"cubic_cell_side_angstrom": 10.677, "positions_angstrom": {"O": [[9.455, 1.066, 6.762], [7.439, 3.12, 6.655], [0.83, 0.778, 3.783], [4.025, 4.763, 8.456], [5.112, 9.696, 10.334], [8.939, 5.951, 8.325], [1.42, 5.288, 8.72], [4.321, 6.336, 5.093], [4.93, 7.975, 2.972], [4.947, 4.555, 3.118], [1.069, 6.204, 0.458], [9.543, 6.578, 5.568], [1.145, 2.311, 6.718], [3.556, 2.118, 4.569], [7.347, 8.025, 10.645], [2.095, 4.747, 5.967], [6.135, 7.644, 8.184], [10.023, 4.178, 5.897], [5.892, 1.096, 7.014], [2.386, 5.597, 3.409], [1.72, 7.512, 5.275], [1.664, 2.476, 9.238], [2.222, 10.25, 5.761], [10.445, 6.151, 2.86], [10.013, 1.071, 10.208], [6.569, 6.036, 1.812], [8.884, 5.899, 0.284], [4.849, 9.767, 5.166], [5.249, 6.294, 10.35], [7.385, 7.855, 3.642], [3.482, 10.162, 7.944], [6.749, 6.537, 5.918], [3.506, 7.373, 7.91], [7.741, 5.01, 4.124], [4.115, 0.287, 2.234], [6.515, 1.007, 4.078], [8.312, 9.683, 8.752], [2.127, 0.181, 0.155], [8.408, 3.598, 1.891], [0.007, 8.888, 6.301], [1.824, 8.629, 2.733], [10.653, 3.752, 0.587], [6.625, 9.864, 1.696], [3.312, 4.896, 0.658], [6.857, 4.061, 10.318], [3.724, 2.252, 7.413], [0.72, 3.779, 3.712], [8.647, 0.966, 1.595], [0.769, 10.444, 8.304], [2.272, 2.707, 1.747], [4.719, 2.067, 9.751], [3.473, 7.916, 0.506], [5.822, 2.512, 1.707], [9.795, 9.294, 3.656], [7.606, 9.722, 5.675], [7.244, 1.102, 10.24], [4.939, 4.131, 6.135], [8.94, 1.816, 4.324], [1.431, 8.014, 9.178], [9.496, 3.354, 9.011], [6.557, 5.045, 7.953], [10.059, 9.086, 0.695]], "Zn": [[7.631, 2.154, 2.874], [7.16, 8.947, 7.353], [8.826, 8.219, 4.965], [3.143, 7.414, 3.767], [2.482, 1.25, 2.934], [4.689, 8.861, 8.699], [1.087, 1.905, 0.412], [2.912, 9.574, 1.377], [3.079, 0.991, 9.221], [0.768, 9.621, 10.122], [0.346, 7.691, 1.656], [9.686, 9.824, 7.522], [4.955, 1.855, 3.289], [9.793, 0.349, 2.886]], "Zr": [[1.875, 8.749, 7.354], [0.543, 5.687, 4.861], [5.42, 0.845, 0.465], [5.003, 6.143, 7.064], [6.096, 6.253, 3.97], [2.877, 6.438, 9.879], [5.529, 8.024, 0.939], [7.263, 6.16, 9.621], [10.626, 1.694, 8.322], [3.595, 4.283, 4.626], [8.58, 5.485, 2.311], [1.517, 4.582, 1.808], [5.612, 3.074, 7.904], [5.297, 4.486, 1.01], [0.935, 9.35, 4.475], [8.235, 5.133, 6.442], [8.291, 9.907, 0.133], [10.35, 5.188, 9.714], [7.616, 1.245, 5.898], [8.594, 2.586, 0.099], [6.246, 9.557, 3.777], [3.939, 0.566, 6.17], [2.368, 3.759, 7.744], [0.043, 2.454, 5.027]]}}, "run_times": ["melt and quench on the learned potential PET-MAD-S 1.6 (with VASP's single points, to correct its pressure), 6 runs (100 atoms): 4,101 to 4,735 s each on 4 vCPUs (Intel Xeon).", "r²SCAN+rVV10 relaxation in VASP, 6 runs (100 atoms): 552 to 2,035 s each on 16 vCPUs (AMD EPYC, Intel Xeon).", "r²SCAN response to a field in VASP, 4 runs (100 atoms): 1,118 to 2,393 s each on 16 vCPUs (AMD EPYC, Intel Xeon).", "r²SCAN+rVV10 force constants in VASP, 4 runs (100 atoms): 985 to 1,940 s each on 16 vCPUs (AMD EPYC, Intel Xeon).", "r²SCAN+rVV10 elastic constants in VASP, 6 runs (100 atoms): 1,798 to 3,273 s each on 16 vCPUs (AMD EPYC, Intel Xeon).", "HSE06 levels in VASP, 4 runs (100 atoms): 327 to 381 s each on 16 vCPUs (AMD EPYC).", "r²SCAN optical spectrum in VASP, 4 runs (100 atoms): 673 to 1,291 s each on 16 vCPUs (AMD EPYC, Intel Xeon)."]}